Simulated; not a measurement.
{"material": "amorphous SiO₂/largely crystalline HfO₂ with an oxide layer of 50% Be and 50% Nb, at 10.9×10¹⁴ cations/cm²", "family": "thinner and thicker dipole layers between amorphous silica and largely crystalline hafnia", "design": {"dopant": "Nb", "codopant": "Be", "share": 50, "cations": 12}, "added_cations_1e14_per_cm2": {"Be": 5.44, "Nb": 5.44}, "method": "Learned potentials made this structure. NEP89 quenched the two films, and PET-MAD relaxed them, and then, with every mass set to 25 u, melted the middle of the stack at 5000 K, held it at 3200 K for 4.5 ps, cooled it to 1400 K in 9 ps and then to 100 K, and relaxed it. r²SCAN at 500 eV (PAW, Γ point, dipole correction) then relaxed it for up to 12 steps, towards 0.12 eV/Å. Atoms tagged 0 stayed where the potentials put them, and those tagged 2 moved as one body. The undoped stacks' and crystalline oxides' values were calculated beforehand in the DFT code, with the same PAW files. A threshold shift is the vacuum step of a blank, which is the same stack with a layer of HfO₂, less this stack's. The blank's layer has as many cations as this one. What HSE06 adds to the blank is taken from a blank with eight. No cell was tested for whether bonds still join the silica to the hafnia.", "check_against_measurements": "At this dose the method failed its check. With La, Al and Y, mean shifts from the blank were 0.37 V off, where predicting no shift gives 0.29, though the three came out in the measured order. From the stack with no layer, which wasn't the check's zero, they were 0.20 V off. The measured values were interpolated or scaled from other doses, and the other elements and quantities are unchecked at this one. No measured shift was compared for Be. No measured shift was compared for Nb.", "limits": "There is no silicon channel, gate metal or fixed charge, and the layer was put at the interface by hand. The potentials have no explicit long-range electrostatics. PET-MAD's energies favour large dipoles more than r²SCAN's do, so it probably exaggerates differences between layers. The slab's free faces can set its gap. The melt's height is fixed by an assumed volume for each oxide, which the added thickness mostly repeats.", "note": "This is one small glass. Its step scatters from glass to glass by 0.6 to 1.2 V, depending on the layer, so only the mean of many is a prediction. A state's shares are as the DFT code divides it among the atoms, and another division would give other shares.", "zero_of_the_shifts": "The blank only adds HfO₂ to HfO₂, which should shift nothing, yet its vacuum step lies 0.41 ± 0.05 V from that of the stack with no layer, for an unknown cause. So the zero of these shifts is unsure by about that much, and those from the blank were mostly more negative than the measured ones. This layer's mean shift is negative from the blank and positive from the stack with no layer, so the calculation doesn't show which way it moves a threshold.", "threshold_shift_of_all_cells_V": {"mean": -0.128, "standard_error": 0.07, "cells": 126, "mean_from_the_stack_with_no_layer": 0.292}, "r2SCAN": {"vacuum_step_hafnia_less_silica_eV": -1.776, "slab_gap_eV": 3.062, "highest_filled_state_shares": {"O": 0.93, "Si": 0.02, "Hf": 0.01, "Be": 0.02, "Nb": 0.01}, "lowest_empty_state_shares": {"O": 0.33, "Si": 0.0, "Hf": 0.06, "Be": 0.0, "Nb": 0.6}, "threshold_shift_V": -0.216, "largest_force_left_eV_per_angstrom": 0.094, "dopants": {"Be": {"effective_coordination_number": 3.37, "oxygen_bond_angstrom": 1.588, "share_of_its_oxygens_on_Si": 0.29, "share_of_its_oxygens_on_Hf": 0.53}, "Nb": {"effective_coordination_number": 4.86, "oxygen_bond_angstrom": 1.931, "share_of_its_oxygens_on_Si": 0.08, "share_of_its_oxygens_on_Hf": 0.69}}, "Si_O_Si_bridges": 43, "oxygens_on_one_Si": 10, "O_O_bonds": 0}, "structure_from_the_learned_potentials": {"cell_angstrom": [10.5, 10.5, 31.0], "elements": "O O Si O Si Si Si O O O O Si O O O O O O O Si O Si O Si O Si Si O O Si O Si O O O O O Si O O Si O Si Si O O Si O O O O Si Si O O O Si O Si O O O O O O O O Si O Si Si O Hf O O Hf O Hf O O Hf O Hf O O O O O Hf Hf O O Hf O O O O Hf O O Hf O O O O O O O Hf Hf O O O O Hf O Hf O Hf Hf O O Hf Hf Hf O O Hf O O Hf O Hf O O O O Hf O Hf O O O O Be O Nb O Nb O O Be Nb Nb O O O O Be O O Nb Be O O O O O O O O Be Nb Be O O O", "tags": "011100011011011010010101011011011011110001000101111110110001100010011101221111111222212112211211212112111122122121222221122211212222211122112121111111111111111111111111111111111", "positions_angstrom": [[1.367, 3.552, 9.495], [1.383, 4.882, 11.875], [6.799, 4.991, 9.971], [4.621, 4.166, 12.501], [2.68, 0.043, 7.7], [1.785, 3.06, 7.999], [7.221, 2.867, 6.384], [4.736, 6.743, 13.127], [8.956, 8.967, 11.369], [1.906, 1.447, 7.932], [5.36, 9.271, 13.295], [4.248, 8.245, 12.749], [5.672, 4.278, 9.087], [8.536, 4.142, 17.995], [3.841, 4.886, 15.886], [3.459, 10.0, 9.046], [8.031, 0.465, 18.026], [0.466, 3.497, 7.074], [2.461, 7.602, 9.026], [1.602, 9.525, 13.669], [6.526, 1.433, 5.983], [0.661, 7.207, 15.237], [8.234, 2.994, 7.736], [8.037, 10.204, 10.834], [9.153, 5.465, 7.006], [5.528, 5.495, 12.472], [9.498, 1.748, 12.305], [6.089, 9.77, 7.217], [8.992, 1.019, 10.924], [5.932, 0.268, 13.11], [8.081, 5.749, 9.325], [0.069, 8.808, 11.285], [0.296, 2.548, 11.789], [5.876, 3.805, 6.597], [1.733, 0.486, 14.393], [0.431, 7.277, 11.656], [5.956, 5.976, 10.971], [1.465, 3.426, 11.123], [10.291, 7.312, 8.319], [7.688, 7.738, 7.794], [4.943, 3.433, 7.908], [8.384, 8.698, 15.74], [8.811, 6.591, 8.127], [9.366, 3.856, 6.854], [3.839, 0.305, 6.552], [3.878, 8.392, 11.181], [5.399, 0.698, 6.949], [2.86, 2.664, 11.452], [9.303, 5.252, 12.096], [6.925, 5.066, 13.216], [2.235, 6.786, 15.434], [0.233, 5.886, 12.465], [8.06, 4.273, 12.353], [5.242, 8.067, 9.007], [7.433, 3.854, 10.92], [3.168, 2.64, 14.121], [3.756, 8.474, 9.578], [8.5, 3.417, 5.464], [6.584, 8.789, 8.384], [4.883, 1.423, 12.662], [8.118, 7.085, 17.908], [1.533, 9.385, 7.404], [3.312, 3.668, 7.697], [7.314, 9.8, 9.433], [6.727, 0.721, 14.472], [0.505, 9.265, 9.796], [5.182, 1.82, 8.139], [7.483, 7.612, 16.524], [6.884, 0.088, 11.855], [3.913, 2.723, 12.676], [1.046, 8.33, 8.582], [0.99, 9.766, 12.2], [8.38, 9.684, 24.001], [4.882, 0.619, 25.528], [9.995, 9.955, 20.085], [8.401, 0.175, 16.019], [8.394, 9.407, 21.87], [5.023, 5.606, 20.142], [8.472, 6.932, 21.314], [4.951, 9.444, 21.88], [5.774, 4.786, 16.443], [10.128, 5.552, 23.72], [1.376, 4.433, 24.005], [3.13, 0.296, 23.717], [3.128, 5.543, 23.71], [10.096, 4.425, 19.974], [10.13, 0.301, 23.709], [6.629, 1.687, 19.794], [1.36, 5.524, 20.175], [6.63, 7.019, 25.102], [1.378, 0.618, 25.53], [6.488, 6.91, 19.8], [4.946, 0.27, 20.239], [1.375, 3.06, 25.479], [9.708, 0.78, 13.565], [0.012, 7.263, 16.681], [4.875, 3.061, 25.483], [8.31, 5.905, 19.469], [3.128, 3.017, 23.523], [1.705, 5.914, 18.094], [6.618, 3.007, 21.435], [8.377, 5.872, 25.536], [1.429, 9.431, 21.753], [1.144, 1.656, 21.086], [1.281, 6.922, 21.635], [1.4, 4.152, 21.836], [10.128, 8.274, 23.522], [6.629, 8.273, 23.518], [6.688, 8.105, 21.427], [10.13, 7.022, 25.107], [4.879, 5.87, 25.524], [5.869, 3.294, 17.803], [10.13, 3.025, 23.522], [6.783, 4.417, 19.973], [3.13, 7.016, 25.098], [3.129, 8.269, 23.514], [10.131, 1.768, 25.103], [6.631, 0.3, 23.711], [6.63, 1.766, 25.107], [2.988, 2.719, 21.359], [8.348, 1.509, 21.653], [8.38, 0.618, 25.529], [1.379, 9.683, 24.0], [3.13, 1.766, 25.107], [10.128, 8.162, 21.338], [2.801, 3.85, 19.621], [8.379, 8.313, 25.475], [3.183, 7.98, 21.466], [4.878, 8.311, 25.472], [8.381, 3.06, 25.477], [4.879, 4.428, 24.004], [6.63, 5.548, 23.713], [8.38, 4.435, 24.007], [3.192, 1.37, 19.748], [7.629, 2.175, 16.217], [8.356, 4.056, 21.963], [1.381, 8.312, 25.473], [4.88, 9.682, 24.001], [4.804, 4.2, 21.719], [10.004, 2.9, 21.393], [1.381, 5.871, 25.531], [0.719, 3.341, 17.867], [6.624, 3.021, 23.526], [3.186, 6.496, 20.066], [6.513, 2.125, 15.134], [3.354, 9.399, 20.004], [7.503, 2.518, 18.111], [9.216, 2.173, 19.448], [3.1, 6.368, 17.044], [10.253, 6.906, 19.522], [6.146, 8.604, 16.721], [0.386, 7.52, 18.146], [1.578, 10.257, 19.787], [4.599, 9.616, 16.803], [4.059, 0.185, 15.422], [4.841, 1.711, 21.634], [8.478, 2.859, 12.986], [0.195, 6.139, 14.073], [9.884, 3.522, 18.648], [1.218, 8.746, 18.827], [5.476, 3.216, 15.164], [8.314, 0.321, 20.158], [3.848, 3.354, 15.356], [4.798, 5.806, 17.979], [6.746, 9.663, 20.034], [10.168, 0.761, 16.074], [3.418, 8.247, 17.299], [3.072, 2.366, 16.487], [1.343, 0.803, 18.208], [4.964, 6.928, 21.74], [2.944, 8.662, 13.586], [0.224, 0.848, 14.699], [2.252, 2.441, 18.156], [2.966, 1.28, 15.037], [0.561, 8.676, 14.548], [6.888, 6.281, 15.808], [4.918, 0.267, 18.144]]}, "structure_after_r2SCAN": {"cell_angstrom": [10.5, 10.5, 31.0], "elements": "O O Si O Si Si Si O O O O Si O O O O O O O Si O Si O Si O Si Si O O Si O Si O O O O O Si O O Si O Si Si O O Si O O O O Si Si O O O Si O Si O O O O O O O O Si O Si Si O Hf O O Hf O Hf O O Hf O Hf O O O O O Hf Hf O O Hf O O O O Hf O O Hf O O O O O O O Hf Hf O O O O Hf O Hf O Hf Hf O O Hf Hf Hf O O Hf O O Hf O Hf O O O O Hf O Hf O O O O Be O Nb O Nb O O Be Nb Nb O O O O Be O O Nb Be O O O O O O O O Be Nb Be O O O", "tags": "011100011011011010010101011011011011110001000101111110110001100010011101221111111222212112211211212112111122122121222221122211212222211122112121111111111111111111111111111111111", "positions_angstrom": [[1.367, 3.552, 9.495], [1.335, 4.839, 11.89], [6.799, 4.986, 9.973], [4.58, 4.152, 12.516], [2.68, 0.043, 7.7], [1.785, 3.06, 7.999], [7.221, 2.867, 6.384], [4.709, 6.728, 13.118], [8.944, 8.934, 11.354], [1.906, 1.447, 7.932], [5.232, 9.273, 13.377], [4.183, 8.22, 12.762], [5.672, 4.278, 9.087], [8.361, 4.088, 18.03], [3.775, 4.832, 15.9], [3.459, 10.0, 9.046], [7.901, 0.392, 18.116], [0.466, 3.497, 7.074], [2.461, 7.602, 9.026], [1.529, 9.454, 13.703], [6.526, 1.433, 5.983], [0.545, 7.122, 15.239], [8.234, 2.994, 7.736], [7.998, 10.163, 10.856], [9.153, 5.465, 7.006], [5.503, 5.476, 12.473], [9.461, 1.735, 12.303], [6.089, 9.77, 7.217], [8.887, 1.013, 10.951], [5.881, 0.226, 13.128], [8.081, 5.749, 9.325], [0.053, 8.776, 11.274], [0.261, 2.501, 11.738], [5.876, 3.805, 6.597], [1.638, 0.41, 14.452], [0.414, 7.239, 11.623], [5.946, 5.956, 10.978], [1.439, 3.396, 11.12], [10.291, 7.312, 8.319], [7.688, 7.738, 7.794], [4.943, 3.433, 7.908], [8.31, 8.609, 15.755], [8.811, 6.591, 8.127], [9.366, 3.856, 6.854], [3.839, 0.305, 6.552], [3.863, 8.403, 11.187], [5.399, 0.698, 6.949], [2.832, 2.634, 11.462], [9.249, 5.246, 12.039], [6.891, 5.035, 13.222], [2.109, 6.665, 15.439], [0.179, 5.857, 12.436], [8.029, 4.257, 12.349], [5.242, 8.067, 9.007], [7.405, 3.83, 10.918], [3.125, 2.585, 14.121], [3.756, 8.474, 9.578], [8.5, 3.417, 5.464], [6.584, 8.789, 8.384], [4.893, 1.425, 12.652], [7.962, 7.023, 17.94], [1.533, 9.385, 7.404], [3.312, 3.668, 7.697], [7.314, 9.8, 9.433], [6.677, 0.681, 14.49], [0.505, 9.265, 9.796], [5.182, 1.82, 8.139], [7.366, 7.557, 16.535], [6.822, -0.074, 11.889], [3.887, 2.701, 12.683], [1.046, 8.33, 8.582], [0.948, 9.718, 12.225], [8.214, 9.622, 24.04], [4.716, 0.558, 25.567], [9.849, 9.877, 20.114], [8.25, 0.081, 16.091], [8.238, 9.353, 21.901], [4.87, 5.54, 20.194], [8.324, 6.88, 21.343], [4.769, 9.382, 21.914], [5.682, 4.707, 16.517], [9.961, 5.49, 23.758], [1.209, 4.371, 24.044], [2.964, 0.234, 23.756], [2.962, 5.482, 23.749], [9.929, 4.384, 20.007], [9.964, 0.24, 23.748], [6.476, 1.599, 19.857], [1.213, 5.466, 20.191], [6.464, 6.958, 25.14], [1.212, 0.556, 25.568], [6.34, 6.835, 19.845], [4.768, 0.202, 20.274], [1.209, 2.999, 25.518], [9.673, 0.754, 13.541], [-0.118, 7.142, 16.679], [4.709, 3.0, 25.522], [8.167, 5.845, 19.505], [2.961, 2.956, 23.562], [1.605, 5.832, 18.111], [6.452, 2.943, 21.48], [8.211, 5.81, 25.574], [1.27, 9.364, 21.776], [0.976, 1.608, 21.125], [1.117, 6.854, 21.666], [1.24, 4.099, 21.871], [9.962, 8.213, 23.561], [6.463, 8.211, 23.557], [6.524, 8.032, 21.466], [9.963, 6.96, 25.146], [4.713, 5.809, 25.563], [5.702, 3.177, 17.865], [9.964, 2.964, 23.56], [6.63, 4.336, 20.011], [2.964, 6.955, 25.137], [2.963, 8.208, 23.553], [9.964, 1.707, 25.142], [6.465, 0.239, 23.75], [6.464, 1.705, 25.146], [2.807, 2.645, 21.396], [8.196, 1.444, 21.71], [8.214, 0.557, 25.568], [1.213, 9.622, 24.039], [2.963, 1.705, 25.146], [9.982, 8.098, 21.378], [2.642, 3.779, 19.657], [8.212, 8.252, 25.514], [3.018, 7.919, 21.508], [4.712, 8.25, 25.511], [8.215, 2.998, 25.516], [4.712, 4.367, 24.043], [6.464, 5.486, 23.752], [8.213, 4.374, 24.046], [3.018, 1.3, 19.776], [7.51, 2.093, 16.294], [8.191, 4.0, 22.003], [1.215, 8.25, 25.512], [4.714, 9.621, 24.04], [4.652, 4.142, 21.767], [9.843, 2.855, 21.431], [1.215, 5.809, 25.57], [0.552, 3.278, 17.919], [6.458, 2.96, 23.565], [3.036, 6.43, 20.122], [6.442, 2.074, 15.166], [3.18, 9.32, 20.026], [7.349, 2.441, 18.187], [9.052, 2.134, 19.51], [2.987, 6.291, 17.048], [10.117, 6.856, 19.533], [6.082, 8.624, 16.722], [0.225, 7.454, 18.138], [1.413, 10.18, 19.767], [4.491, 9.576, 16.799], [3.978, 0.184, 15.446], [4.67, 1.652, 21.66], [8.471, 2.86, 12.998], [0.084, 6.097, 14.042], [9.713, 3.474, 18.697], [1.055, 8.697, 18.771], [5.404, 3.161, 15.214], [8.154, 0.237, 20.226], [3.777, 3.302, 15.373], [4.66, 5.7, 18.037], [6.578, 9.589, 20.088], [10.015, 0.645, 16.085], [3.33, 8.172, 17.254], [2.926, 2.349, 16.504], [1.201, 0.757, 18.214], [4.81, 6.868, 21.786], [2.853, 8.563, 13.596], [0.11, 0.759, 14.722], [2.103, 2.406, 18.175], [2.866, 1.246, 15.049], [0.486, 8.609, 14.584], [6.732, 6.24, 15.834], [4.75, 0.19, 18.182]]}, "run_times": ["melt and quench of 2 cells with the learned potential PET-MAD, 64 runs (177 atoms): 2,100 to 5,420 s each on 4 vCPUs (AMD EPYC, Intel Xeon).", "r²SCAN relaxation, 127 runs (177 atoms): 115 to 738 s each on 16 vCPUs (AMD EPYC, Intel Xeon).", "HSE06 single point, 4 runs (177 atoms): 435 to 541 s each on 16 vCPUs (AMD EPYC)."]}